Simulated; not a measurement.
{"formula": "SbH3SO4F6", "space_group": "P-1", "property": "spin–orbit splittings at the band edges", "method": {"name": "r²SCAN with spin–orbit coupling", "program": "dft", "known_error": "In our tests on 11 semiconductors with no atom heavier than tellurium, r²SCAN's split-off energies were typically 5% under the measured ones (in Carrier and Wei, arXiv:cond-mat/0403409), while its gaps are usually too narrow, and its spin splittings have had only one test against measurement (Sakano et al., arXiv:1205.3005)."}, "notes": ["The bands, and so the gap, were made self-consistent with spin–orbit coupling, with no atom moved.", "The crystal has an inversion, which with time reversal keeps every level twofold, so no band's spins are split.", "Coordinates of k are in the reciprocal axes of the conventional cell.", "The remaining notes are on the crystal's structure and ground state.", "In a crystal of molecules, the gap in r²SCAN+rVV10 was typically 35 to 45% narrower than by G₀W₀ in our tests."], "values": {"r²SCAN_gap_without_the_coupling_eV": 5.51, "r²SCAN_gap_with_the_coupling_eV": 5.51, "valence_top_at": "near k = (−0.42, 0.33, 0.17)", "conduction_bottom_at": "Γ", "valence_spin_splitting_meV": 0, "valence_spin_splitting_coefficient_α_eV_Å": 0, "conduction_spin_splitting_meV": 0, "conduction_spin_splitting_coefficient_α_eV_Å": 0}, "structure": {"cell": {"a": 4.958, "b": 7.676, "c": 9.418, "alpha": 87.33, "beta": 74.43, "gamma": 88.75}, "sites": [["Sb", "2i", 0.163, 0.2496, 0.3233], ["H", "2i", 0.1682, 0.0151, 0.8358], ["H", "2i", 0.1756, 0.4712, 0.8452], ["H", "2i", 0.4273, 0.7231, 0.4126], ["S", "2i", 0.4219, 0.24, 0.8187], ["O", "2i", 0.1948, 0.113, 0.8978], ["O", "2i", 0.3063, 0.8001, 0.1698], ["O", "2i", 0.3188, 0.4118, 0.8895], ["O", "2i", 0.3895, 0.2524, 0.6619], ["F", "2i", 0.0462, 0.4508, 0.2256], ["F", "2i", 0.12, 0.8776, 0.7306], ["F", "2i", 0.1106, 0.6898, 0.5012], ["F", "2i", 0.2724, 0.0518, 0.4186], ["F", "2i", 0.4249, 0.3894, 0.3762], ["F", "2i", 0.4213, 0.1966, 0.1445]], "relaxed_in": "r²SCAN+rVV10", "starting_structure": "a measured one, of the deuterated compound, from the Crystallography Open Database"}, "ground_state": {"method": "r²SCAN+rVV10", "program": "dft", "energy_above_hull_meV_per_atom": 0, "magnetic_order": "none"}, "notes_on_the_results": {"notes": ["Without the coupling, neither edge is a threefold level that lies clear of the other bands, so no split-off energy is given.", "The remaining notes are on the crystal's structure and ground state.", "Its volume ends 7% smaller than in the measured structure from which it began. The calculation leaves out thermal and zero-point expansion."]}, "run_times": {"this_property": ["r²SCAN single point, 2 runs (30 atoms): 8 s (36 k-points) and 19 s (128 k-points) on 16 vCPUs (AMD EPYC).", "r²SCAN single point with band energies, 2 runs (30 atoms, 36 k-points): 14 s (bands at 130 k-points) and 14 s (bands at 52 k-points) on 16 vCPUs (AMD EPYC).", "r²SCAN+SOC single point with band energies (30 atoms, 36 k-points, with a search for the band edges over many further k-points): 31 s on 16 vCPUs (AMD EPYC).", "Together these used 23 vCPU-minutes."]}}